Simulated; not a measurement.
{"formula": "RbCdBrCl2", "space_group": "P4/mmm", "property": "orbital make-up of the electronic states", "method": {"name": "r²SCAN+rVV10, with Löwdin's projections of the states", "program": "our DFT code", "known_error": "In our tests on 61 crystals, our DFT code and VASP agreed within 0.05 eV on a centre and 1 point on a share nine times in ten, but another choice of orbitals often changes a share by 10 to 60% of itself, and typically moves a centre by 0.1 eV, or by 0.3 for an early metal's d and 0.7 for a metal's p."}, "notes": ["Our DFT code projects the states on free atoms' orbitals, made orthogonal by Löwdin's method, and our own script averages over energy, so counts and shares are approximate.", "A shell's centre is the mean energy of the middle 80% of its filled states, over all its element's atoms, and its marks are the means around their 10% and 90% points. Its count includes its share of the bonds, so a formally empty shell has one too.", "In our tests against measurement (in arXiv:1505.05245 and arXiv:2007.11150), r²SCAN put the d states of Zn and Cd 1.6 to 3.2 eV too high.", "Energies are from the valence-band top, and states are counted down to −17 eV. A shell may have gaps between its marks, so its centre is a mean and needn't be a level. Weight in a distant band can pull a mark far out, and the centre too.", "The shares of the highest filled and the lowest empty state are means over any states that are degenerate with them. Those within 0.3 eV can differ, since a flatter band nearby can outweigh that state.", "These states are calculated without spin–orbit coupling, which would split Br 4p and Rb 4p.", "The remaining notes are on the crystal's structure and ground state.", "The gap of a halide in r²SCAN+rVV10 is typically 25 to 35% too narrow, by our tests."], "caution": "Some of these results are doubtful; see the notes after them.", "values": {"filled_shells": {"Rb 4p": {"electrons_per_atom": 6.0, "centre_eV": -9.17, "lower_mark_eV": -9.2, "upper_mark_eV": -9.1}, "Cd 4d": {"electrons_per_atom": 10.0, "centre_eV": -7.05, "lower_mark_eV": -7.4, "upper_mark_eV": -6.5}, "Br 4p": {"electrons_per_atom": 5.7, "centre_eV": -1.18, "lower_mark_eV": -3.1, "upper_mark_eV": -0.4}, "Cl 3p": {"electrons_per_atom": 5.7, "centre_eV": -1.56, "lower_mark_eV": -3.5, "upper_mark_eV": -0.6}}, "shares_within_0.3_eV_of_the_valence_band_top_percent": {"Br 4p": 47, "Cl 3p": 45, "Cd 4d": 7, "the rest": 1}, "shares_within_0.3_eV_of_the_conduction_band_bottom_percent": {"Cl 3p": 3, "Br 4p": 2, "the rest": 96}, "shares_of_the_highest_filled_state_percent": {"Br 4p": 62, "Cl 3p": 28, "Cd 4d": 9}, "shares_of_the_lowest_empty_state_percent": {"the rest": 100}}, "structure": {"cell": {"a": 5.182, "c": 5.461}, "sites": [["Rb", "1a", 0, 0, 0], ["Cd", "1d", 0.5, 0.5, 0.5], ["Br", "1c", 0.5, 0.5, 0], ["Cl", "2e", 0, 0.5, 0.5]], "relaxed_in": "r²SCAN+rVV10", "starting_structure": "a calculated one from the Alexandria database"}, "ground_state": {"method": "r²SCAN+rVV10", "program": "our DFT code", "energy_above_hull_meV_per_atom": 36, "magnetic_order": "none"}, "notes_on_the_results": {"notes": ["The highest energy at which Rb 4p holds most of the states is −9.14 eV, and the next band begins 1.55 eV above that.", "The rest of the states lies in shells that aren't named, such as most elements' outer s, or in no orbital, as between the atoms. At the conduction-band bottom it is so large that the named shells are a poor description. Most metals' empty p shells aren't projected on, so their neighbours' counts and shares take in part of that weight."]}, "run_times": {"this_property": ["Our DFT code, r²SCAN+rVV10 single point with density of states (5 atoms, 5×5×5 k-mesh, 1,210-point k-mesh for the density of states): 8 s on 16 vCPUs (Intel Xeon)."]}}